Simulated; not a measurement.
{"formula": "Ba3ScSb2O9", "space_group": "P-3m1", "property": "electric field gradients and quadrupole couplings", "method": {"name": "r²SCAN", "program": "dft", "known_error": "In our tests on 74 crystals, 83 quadrupole couplings of various elements lay typically 10% from the measured ones, and within 25% four times in five, though small ones can be far off."}, "notes": ["The gradients are for atoms at rest. Vzz is the tensor's principal value of largest size. A coupling is the size of eQVzz/h, for the isotope's tabulated quadrupole moment Q (Stone, IAEA, INDC(NDS)-0833, 2021). A site's number counts its element's sites in the structure's order.", "Spin–orbit coupling is left out, which can move the gradients at and beside Sb. In our tests it moved some heavy elements' by next to nothing, and Bi's in Bi₂Se₃ by over half."], "caution": "Some of these results are doubtful; see the notes after them.", "structure": {"cell": {"a": 5.879, "c": 7.192}, "sites": [["Ba", "1a", 0, 0, 0], ["Ba", "2d", "1/3", "2/3", 0.3335], ["Sc", "1b", 0, 0, 0.5], ["Sb", "2d", "1/3", "2/3", 0.8271], ["O", "3e", 0.5, 0, 0], ["O", "6i", 0.1701, 0.8299, 0.669]], "relaxed_in": "r²SCAN", "starting_structure": "a calculated one from the Alexandria database"}, "values": {"sites": {"Ba1": {"Vzz_1e21_V_per_m2": -0.17, "asymmetry": 0.0, "isotope": "137Ba", "quadrupole_coupling_size_MHz": 0.955, "highest_NQR_line_MHz": 0.477}, "Ba2": {"Vzz_1e21_V_per_m2": -0.01}, "Sc": {"Vzz_1e21_V_per_m2": -0.29, "asymmetry": 0.0, "isotope": "45Sc", "quadrupole_coupling_size_MHz": 1.56, "highest_NQR_line_MHz": 0.334}, "Sb": {"Vzz_1e21_V_per_m2": -4.06, "asymmetry": 0.0, "Vzz_axis": "along c", "isotope": "121Sb", "quadrupole_coupling_size_MHz": 53.3, "highest_NQR_line_MHz": 16.0}, "O1": {"Vzz_1e21_V_per_m2": 13.1, "asymmetry": 0.01, "isotope": "17O", "quadrupole_coupling_size_MHz": 8.08, "highest_NQR_line_MHz": 2.43}, "O2": {"Vzz_1e21_V_per_m2": 7.51, "asymmetry": 0.01, "isotope": "17O", "quadrupole_coupling_size_MHz": 4.65, "highest_NQR_line_MHz": 1.39}}}, "ground_state": {"method": "r²SCAN", "program": "dft", "energy_above_hull_meV_per_atom": 60, "magnetic_order": "none"}, "notes_on_the_results": {"notes": ["By Löwdin's projections, Sb's p orbital along the axis of Vzz holds 0.61 electrons, and the two across it 0.59 each on average. These counts move charge from anions to cations, so they compare only between sites with like neighbours, and to about 0.03 electron. In our tests an imbalance of under 0.2 electron followed the gradient poorly.", "At Ba1, Ba2, Sc, O1 and O2, a coarser mesh of k-points may change the gradient by up to a quarter, or by 0.04 × 10²¹ V/m² where it is small.", "At Ba2 the asymmetry comes out as 0.00, and 137Ba's coupling and highest NQR line as 0.074 and 0.037 MHz. Only Vzz is given as a value, and it shows only that the gradient is near zero, since in a metal so small a one may be mostly the k-mesh's noise.", "The remaining notes are on the crystal's structure and ground state.", "The ground state's Fermi level lies about 1.7 eV above a gap of about 1.4 eV, with 1 electron between them for every 15 atoms.", "By the formula's charges, its Sb has a partly filled s shell, so in the real crystal those ions may split into two valences and open a gap. In our tests BaBiO₃, SrBiO₃ and BiO₂ were metals with one Bi site, but had gaps in lower forms with two."]}, "run_times": {"this_property": ["r²SCAN single point with electric field gradients, 2 runs (15 atoms): 7 s (525 k-points) and 9 s (972 k-points) on 16 vCPUs (AMD EPYC).", "r²SCAN single point (15 atoms, 525 k-points): 10 s on 16 vCPUs (AMD EPYC).", "Together these used 6.9 vCPU-minutes."]}}